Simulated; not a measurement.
{"formula": "MgHfCo2", "space_group": "P4/mmm", "property": "relaxed structure and formation energy", "method": {"name": "r²SCAN", "program": "dft", "known_error": "On magnetic metals in our tests, it missed measured formation enthalpies by 0.08 eV per atom and volumes by 2% on average. Its competing phases and elements may have used any of our builds. Put on one zero, their energies agreed within 0.13 meV per atom in nine of ten, but about one magnetic run in fifty ended in another state."}, "notes": ["A learned potential took the relaxation's first steps, and DFT finished it. No distortion of lower symmetry was looked for, except any that an order of spins or orbitals brings, so the crystal may be unstable against one.", "The values with spin–orbit coupling rest on a further run, with no atom moved and the spins started along c. All the others leave it out.", "The hull is built from a list of measured and predicted phases of these elements, in the same method. Most of those were relaxed by a learned potential and then loosely by DFT, which in a few left the potential's cell as it was.", "In our tests the cohesive energies of 22 transition metals missed by 0.4 eV per atom on average, and a compound carries its elements' errors in proportion.", "The states at the Fermi level are averaged over about 0.1 eV.", "r²SCAN puts the magnetic metals Cr, Fe and Co too low in energy beside many of their compounds, so one that has been made can seem unstable, most of all where that element is among its competing phases. In our tests, the formation energies of CoSb, Co₂P, Zr₂Co, HfCo₂, FeGe, FeSi and Cr₃Si lay about 0.1 to 0.2 eV per atom above measured ones, but those of Pt's alloys with Cr or Fe (CrPt₃, FePt, FePt₃ and Fe₃Pt) lay about as far below.", "r²SCAN can give a metal moments that are too large, or that the real one lacks, and can choose the wrong order."], "values": {"formation_energy_eV_per_atom": -0.157, "energy_above_hull_meV_per_atom": 66, "cohesive_energy_eV_per_atom": 4.54, "band_gap_eV": 0.0, "states_at_fermi_level_per_eV_per_atom": 0.29, "unenhanced_sommerfeld_coefficient_mJ_per_K2_per_mol_of_atoms": 0.69, "density_g_per_cm3": 8.84, "volume_Å3_per_atom": 15.06, "magnetic_order": "antiferromagnetic", "kind_of_order_is_decided_in_this_method": true, "net_moment_μB_per_formula_unit": 0.0, "formation_energy_with_spin_orbit_eV_per_atom": -0.164, "band_gap_with_spin_orbit_eV": 0.0, "states_at_fermi_level_with_spin_orbit_per_eV_per_atom": 0.29, "dimensions_of_bonding": 3, "is_polar": false, "nearest_neighbours_Å": {"Hf–Co": 2.66, "Mg–Co": 2.73}, "neighbours": {"Mg": "8 Co at 2.73 Å, 2 Hf at 3.05 Å and 4 Mg at 3.14 Å", "Hf": "8 Co at 2.66 Å, 2 Mg at 3.05 Å and 4 Hf at 3.14 Å", "Co": "4 Hf at 2.66 Å, 4 Mg at 2.73 Å and 6 Co (1 at 2.93, 4 at 3.14 and 1 at 3.18 Å)"}, "lowest_mixture_of_other_formulas": [{"formula": "Hf6Co23", "space_group": "Fm-3m", "share_of_atoms": 0.426, "formation_energy_eV_per_atom": -0.211, "structure_is_from": "the Materials Project"}, {"formula": "HfCo", "space_group": "Pm-3m", "share_of_atoms": 0.324, "formation_energy_eV_per_atom": -0.412, "structure_is_from": "the Materials Project"}, {"formula": "Mg", "share_of_atoms": 0.25}], "energy_above_that_mixture_meV_per_atom": 66}, "structure": {"cell": {"a": 3.142, "c": 6.104}, "sites": [["Mg", "1a", 0, 0, 0], ["Hf", "1b", 0, 0, 0.5], ["Co", "2h", 0.5, 0.5, 0.2603]], "relaxed_in": "r²SCAN", "before_relaxation": {"source": "a calculated one from the Alexandria database", "space_group": "P4/mmm", "cell": {"a": 3.122, "c": 6.057}, "sites": [["Mg", "1a", 0, 0, 0], ["Hf", "1b", 0, 0, 0.5], ["Co", "2h", 0.5, 0.5, 0.2586]]}}, "notes_on_the_results": {"notes": ["The formation energy is relative to hcp Mg, hcp Hf and ferromagnetic fcc Co (lower in r²SCAN than its usual form).", "Another structure of this formula, one built by analogy with a form of MgHfRh₂, in space group Fm-3m, lies 11 meV per atom above the crystal.", "Its electrons could fill whole bands, but these overlap the next by at least 1.23 eV."]}, "run_times": {"relaxation_and_ground_state": ["The learned potential PET-OMat, first guess at the structure, which DFT may not use (4 atoms): 11 s on 4 vCPUs (AMD EPYC).", "r²SCAN single point, 15 runs: from 5 s (4 atoms, 810 k-points, light settings) to 35 s (8 atoms, 400 k-points, spin-polarised, light settings) on 4 vCPUs (Intel Xeon), summing to 5.7 min.", "r²SCAN relaxation, 2 runs (4 atoms, spin-polarised): 40 s (648 k-points, 7 steps) and 44 s (576 k-points, 6 steps) on 4 vCPUs (Intel Xeon).", "r²SCAN relaxation, 3 runs (spin-polarised): from 19 s (8 atoms, 300 k-points, 5 steps) to 39 s (4 atoms, 3,388 k-points, 5 steps) on 16 vCPUs (Intel Xeon), summing to 82 s.", "r²SCAN single point (8 atoms, 400 k-points, spin-polarised, light settings): 56 s on 4 vCPUs (Intel Xeon).", "r²SCAN single point with band energies (4 atoms, 3,388 k-points, bands at 325 k-points, spin-polarised): 28 s on 16 vCPUs (Intel Xeon).", "r²SCAN single point with density of states (4 atoms, 2,250 k-points, spin-polarised): 78 s on 4 vCPUs (Intel Xeon).", "r²SCAN+SOC single point with density of states (4 atoms, 2,250 k-points): 39 s on 16 vCPUs (Intel Xeon).", "Together these used 78 vCPU-minutes."]}}